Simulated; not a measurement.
{"formula": "Pb4MgSe5", "space_group": "R-3m", "property": "spin–orbit splittings at the band edges", "method": {"name": "r²SCAN with spin–orbit coupling", "program": "dft", "known_error": "In our tests on 11 semiconductors with no atom heavier than tellurium, r²SCAN's split-off energies were typically 5% under the measured ones (in Carrier and Wei, arXiv:cond-mat/0403409), while its gaps are usually too narrow, and its spin splittings have had only one test against measurement (Sakano et al., arXiv:1205.3005)."}, "notes": ["The bands, and so the gap, were made self-consistent with spin–orbit coupling, with no atom moved.", "The crystal has an inversion, which with time reversal keeps every level twofold, so no band's spins are split.", "Coordinates of k are in the reciprocal axes of the conventional cell.", "The remaining notes are on the crystal's structure and ground state.", "The ground state's two gaps alone don't show whether spin–orbit coupling has inverted the bands.", "Without spin–orbit coupling, the gap in r²SCAN+rVV10 of a compound of Pb, Bi or Po can be far wider than the real one, as it is in PbTe and Bi₂Te₃.", "With spin–orbit coupling a gap in r²SCAN+rVV10 is usually too narrow, unless the bands are inverted, so it needn't be nearer the real one than the gap without."], "caution": "Some of these results are doubtful; see the notes after them.", "values": {"r²SCAN_gap_without_the_coupling_eV": 0.53, "r²SCAN_gap_with_the_coupling_eV": 0.12, "valence_top_at": "Γ", "conduction_bottom_at": "zone-boundary point k = (0.5, 0, 0.5)", "valence_spin_splitting_meV": 0, "valence_spin_splitting_coefficient_α_eV_Å": 0, "conduction_spin_splitting_meV": 0, "conduction_spin_splitting_coefficient_α_eV_Å": 0}, "structure": {"cell": {"a": 4.237, "c": 52.553}, "sites": [["Pb", "6c", 0, 0, 0.2013], ["Pb", "6c", 0, 0, 0.3962], ["Mg", "3a", 0, 0, 0], ["Se", "3b", 0, 0, 0.5], ["Se", "6c", 0, 0, 0.0974], ["Se", "6c", 0, 0, 0.3062]], "relaxed_in": "r²SCAN+rVV10", "starting_structure": "a calculated one from the Alexandria database"}, "ground_state": {"method": "r²SCAN+rVV10", "program": "dft", "energy_above_hull_meV_per_atom": 32, "magnetic_order": "none"}, "notes_on_the_results": {"notes": ["In so narrow a gap the coupling may have inverted the bands, which this calculation doesn't check.", "Without the coupling, neither edge is a threefold level that lies clear of the other bands, so no split-off energy is given."]}, "run_times": {"this_property": ["r²SCAN single point, 2 runs (10 atoms): 7 s (49 k-points) and 12 s (169 k-points) on 4 vCPUs (Intel Xeon).", "r²SCAN single point with band energies, 2 runs (10 atoms, 100 k-points): 15 s (bands at 21 k-points) and 24 s (bands at 64 k-points) on 4 vCPUs (Intel Xeon).", "r²SCAN+SOC single point with band energies (10 atoms, 64 k-points, with a search for the band edges over many further k-points): 9 s on 16 vCPUs (AMD EPYC).", "Together these used 6.3 vCPU-minutes."]}}